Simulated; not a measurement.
{"formula": "ScTiIrZn", "space_group": "F-43m", "property": "Bader charges", "method": {"name": "r²SCAN, with Bader's analysis of the density", "program": "our DFT code", "known_error": "In our tests on over 100 crystals, our DFT code's and VASP's mean charges of an element differed by 0.01 e in the median, and by about 0.3 e at most, in perchlorates, where our DFT code's match a calculation with all the electrons."}, "notes": ["A Bader charge is not an oxidation state: in a salt it's usually smaller, and in an alloy it also counts how the atoms share the space.", "Our own script averages the atoms' charges, and gives any maximum of the density on a bond between two like atoms of a non-metal or metalloid to those atoms.", "Electrons between the atoms, as in an electride, count as an atom's unless the density has a maximum there.", "The values leave out spin–orbit coupling."], "values": {"mean_charges_e": {"Sc": 1.59, "Ti": 1.4, "Ir": -2.45, "Zn": -0.53}, "mean_basin_volumes_Å3": {"Sc": 9.9, "Ti": 10.6, "Ir": 27.7, "Zn": 16.5}}, "structure": {"cell": {"a": 6.372}, "sites": [["Sc", "4a", 0, 0, 0], ["Ti", "4b", 0.5, 0.5, 0.5], ["Ir", "4c", 0.25, 0.25, 0.25], ["Zn", "4d", 0.75, 0.75, 0.75]], "relaxed_in": "r²SCAN", "starting_structure": "a calculated one from the Alexandria database"}, "ground_state": {"method": "r²SCAN", "program": "our DFT code", "energy_above_hull_meV_per_atom": 72, "magnetic_order": "none"}, "run_times": {"this_property": ["Our DFT code, r²SCAN single point with Bader charges (4 atoms, 15×15×15 k-mesh): 14 s on 4 vCPUs (AMD EPYC)."]}}